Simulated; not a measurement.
{"formula": "NbV0.5P0.5O5", "space_group": "Pnma", "property": "random alloy", "of": {"alloy": "NbV1-xPxO5", "x": 0.5}, "method": {"name": "r²SCAN on a special quasirandom cell of 112 atoms, at 0 K and without the entropy of mixing; the gap is HSE06's without spin–orbit coupling, self-consistent on one k-point, plus what a dense mesh adds in the end members, and with degenerate band edges averaged", "program": "The DFT code, and icet 4.0 for the arrangement", "known_error": "In our tests on 25 oxides of early transition metals to which it gave 2 to 4 eV, HSE06 missed the measured gap, mostly an edge of absorption, by 0.4 eV on average, and was usually too wide; in 15 alloys, mostly of tetrahedral semiconductors, its bowing was 0.2 eV off on average."}, "notes": ["In our tests two codes' mixing energies differed by up to 1.3 meV per atom, which here would be 0.04 eV in the interaction parameter.", "The distances are means over each shared site's 4 nearest atoms.", "Coordinates of k are in the reciprocal axes of the conventional cell."], "caution": "Some of these results are doubtful; see the notes after them.", "values": {"band_gap_eV": 3.64, "band_gap_with_spin_orbit_eV": 3.63, "gap_type": null, "valence_top_at": "zone-boundary point k = (0.5, 0, 0.5)", "conduction_bottom_at": "Γ", "least_direct_gap_eV": 3.65, "bowing_at_this_x_eV": -0.49, "end_members_gaps_in_this_structure_eV": {"NbVO5": 3.27, "NbO(PO4)": 3.76}, "mixing_energy_meV_per_atom": 6.5, "interaction_parameter_eV_per_shared_site": 0.181, "formation_energy_eV_per_atom": -2.699, "density_g_per_cm3": 3.34, "volume_Å3_per_atom": 15.17, "volume_above_vegards_law_percent": -2.4, "mean_nearest_neighbour_distances_Å": {"V–O": 1.7, "P–O": 1.53}}, "structure": {"cell": {"a": 11.533, "b": 5.412, "c": 6.804}, "sites": [["Nb", "4c", 0.0605, 0.25, 0.1626], [{"V": 0.5, "P": 0.5}, "4c", 0.3459, 0.25, 0.9707], ["O", "4a", 0, 0, 0], ["O", "4c", 0.2102, 0.25, 0.0281], ["O", "4c", 0.4208, 0.25, 0.1703], ["O", "8d", 0.1259, 0.5086, 0.3475]], "relaxed_in": "r²SCAN", "starting_structure": "one between the relaxed NbVO5 and NbO(PO4), both begun in the structure of NbVO5, which is a calculated one from the Materials Cloud three-dimensional crystals database, as copied in the data set Massive Atomic Diversity"}, "ground_state": {"method": "r²SCAN", "program": "dft", "energy_above_hull_meV_per_atom": 6}, "notes_on_the_results": {"notes": ["The gap lies 0.1 eV above the line between the end members', which may come from a distortion that they weren't free to make, or from so small a cell's lack of the clusters that would narrow it. The bowing is in the same doubt.", "The direct and indirect gaps are too close to tell which is the smaller.", "By a learned potential, NbVO5 would distort in this structure and gain 1 meV per atom. Its energy and volume leave that out, while the alloy's cell was free to distort, so the mixing energy may be too low, and the departure from Vegard's law may be the distortion's.", "By a learned potential, NbO(PO4) would distort in this structure and gain 4 meV per atom. Its energy and volume leave that out, while the alloy's cell was free to distort, so the mixing energy may be too low, and the departure from Vegard's law may be the distortion's.", "The structure is the supercell's average, in NbVO5's symmetry, and the atoms lie up to 0.51 Å from its sites. A learned potential took the relaxation's first steps, and DFT finished it.", "The formation energy is relative to bcc Nb, black P (measured enthalpies usually start from red P or else from white P, which lies higher), bcc V and O₂ molecules."]}, "run_times": {"this_property": ["The learned potential PET-OMat, first guess at the structure, which DFT may not use (28 atoms): 16 s on 4 vCPUs (Intel Xeon).", "r²SCAN single point, 2 runs (28 atoms): 26 s (80 k-points) and 32 s (24 k-points, spin-polarised) on 4 vCPUs.", "r²SCAN relaxation (28 atoms, 24 k-points, 7 steps): 17 s on 4 vCPUs (Intel Xeon 6975P-C).", "r²SCAN single point with band energies (28 atoms, 24 k-points, bands at 60 k-points): 3 s on one H100 GPU.", "r²SCAN single point with band energies (28 atoms, 24 k-points, bands at 22 k-points): 25 s on 4 vCPUs (Intel Xeon 6975P-C).", "The learned potential PET-MAD, first guess at the structure, which DFT may not use (28 atoms): 12 s on 4 vCPUs (AMD EPYC).", "r²SCAN single point, 3 runs (28 atoms): from 21 s to 25 s (both of those: 32 k-points) on 4 vCPUs (AMD EPYC), summing to 68 s.", "r²SCAN single point (28 atoms, 108 k-points): 11 s on 16 vCPUs (AMD EPYC).", "r²SCAN relaxation, 2 runs: 10 s (28 atoms, 24 k-points, 5 steps) and 1.8 min (112 atoms, 2×2×2 k-mesh, 7 steps) on 16 vCPUs (AMD EPYC).", "r²SCAN single point with band energies, 3 runs: from 7 s (28 atoms, 24 k-points, bands at 15 k-points) to 16 s (112 atoms, 1 k-point, bands at 2 k-points) on 16 vCPUs (AMD EPYC), summing to 34 s.", "r²SCAN single point with band energies, 3 runs (28 atoms): from 11 s (4 k-points, bands at 3 k-points) to 17 s (24 k-points, bands at 10 k-points) on 4 vCPUs (AMD EPYC), summing to 40 s.", "The learned potential PET-MAD, relaxations of the shaken end members, with the choice of their supercell (112 atoms): 4.0 min on 4 vCPUs (AMD EPYC).", "HSE06 single point with band energies, 4 runs (28 atoms, bands at 3 k-points): from 24 s (4 k-points) to 36 s (24 k-points) on 16 vCPUs (AMD EPYC), summing to 2.0 min.", "icet and the learned potential PET-MAD, search for a special quasirandom structure, and its relaxation to start DFT from (112 atoms): 2.7 min on 4 vCPUs (AMD EPYC).", "r²SCAN+SOC single point with band energies, 2 runs (28 atoms, 4 k-points, bands at 3 k-points): 9 to 10 s each on 16 vCPUs (AMD EPYC).", "HSE06 single point with unfolded bands (112 atoms, 1 k-point, bands at 2 k-points): 18 min on 16 vCPUs (AMD EPYC).", "Together these used 6.8 vCPU-hours and 3 s of an H100.", "Its runs, timed or not, include those on its pure end members."]}}